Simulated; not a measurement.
{"formula": "GaP", "space_group": "F-43m", "property": "an insulator's quasiparticle gap, as photoemission measures it", "method": {"name": "a repeat of G₀W₀, starting from the crystal as relaxed in r²SCAN", "program": "VASP 6.6.1", "settings": {"start": "r²SCAN"}, "as_run": ["G₀W₀ was repeated only on a coarser k-mesh and with the smaller bases, with no estimate of the repeat's own error. The corrections for finer meshes and for the largest basis are our DFT code's in both results, and are unchecked."], "by_quantity": ["band gap, least direct gap: G₀W₀ from r²SCAN"], "the_first_calculation_in_general": "One step of many-body perturbation theory corrects a starting functional's band edges for screened exchange and correlation. Excitons, phonons and spin–orbit coupling, which usually lower absorption edges, are left out. Started from r²SCAN it averaged 0.1 eV above 24 simple solids' measured gaps, and started from HSE06 0.3, scattering by 0.2. From r²SCAN, shallow filled d levels left gaps too narrow, by 1.4 eV in CuCl and 0.5 in ZnO, probably partly because our basis is incomplete. Our DFT code calculates the quasiparticle levels. Our own scripts extrapolate them in plane waves and k-points, interpolate the corrections onto the crystal's denser bands, and for heavy atoms may estimate spin–orbit coupling from its effect in r²SCAN."}, "caution": "Some of these results are doubtful; see the notes after them.", "structure": {"cell": {"a": 5.451}, "sites": [["Ga", "4a", 0, 0, 0], ["P", "4c", 0.25, 0.25, 0.25]], "relaxed_in": "r²SCAN", "starting_structure": "a measured one from the Crystallography Open Database"}, "values": {"band_gap_by_G₀W₀_from_r²SCAN_in_eV": 2.47, "least_direct_gap_by_G₀W₀_from_r²SCAN_in_eV": 2.91, "excess_of_the_least_direct_gap_over_the_band_gap_by_G₀W₀_from_r²SCAN_in_eV": 0.44}, "notes_on_the_results": {"notes": ["VASP repeated G₀W₀ from r²SCAN on the ground state's structure, with its own PAW files, on 128 k-points. A band edge lies off that mesh, so the two codes are taken to differ there as they do on it. VASP also repeated the runs that extrapolate the basis, up to a cutoff of 400 eV in the screening, on a coarse mesh. The corrections for finer meshes and higher cutoffs are our DFT code's.", "Band gap by G₀W₀: 2.47 eV with VASP's runs in place of those of our DFT code, against 2.42 from our DFT code alone. The least direct gap is 2.91 eV, against 2.89.", "G₀W₀ was repeated only on a coarser k-mesh and with the smaller bases, with no estimate of the repeat's own error. The corrections for finer meshes and for the largest basis are our DFT code's in both results, and are unchecked."]}, "run_times": {"this_calculation": ["VASP, G₀W₀@r²SCAN quasiparticle energies with their ground state, 4 runs (2 atoms): from 29 s (2×2×2 k-mesh, 112 bands, 100 eV screening cutoff) to 94 s (2×2×2 k-mesh, 752 bands, 400 eV screening cutoff) on 16 vCPUs, summing to 4.2 min."]}}